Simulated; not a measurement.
{"formula": "K2Ni(C4O2S2)2·2H2O", "space_group": "P2_1/c", "property": "relaxed structure and formation energy", "method": {"name": "r²SCAN+rVV10", "program": "dft", "known_error": "On molecular and organic crystals with hydrogen in our tests, none with a Hubbard U, it put 14 formation energies 0.1 eV per atom below their measured enthalpies, and made volumes 5% too small, on average. Its competing phases and elements may have used any of our builds. Put on one zero, their energies agreed within 0.13 meV per atom in nine of ten, but about one magnetic run in fifty ended in another state."}, "notes": ["The hull is built from a list of measured and predicted phases of these elements, in the same method. Most of those were relaxed by a learned potential and then loosely by DFT, which in a few left the potential's cell as it was.", "In our tests the cohesive energies of 22 transition metals missed by 0.4 eV per atom on average, and a compound carries its elements' errors in proportion.", "A label such as H1 counts that element's sites, in the structure's order.", "Our list of phases has no other structure of this formula, so none was compared.", "The gap in r²SCAN+rVV10 is typically 20 to 30% too narrow, by our tests."], "values": {"formation_energy_eV_per_atom": -0.611, "energy_above_hull_meV_per_atom": 288, "cohesive_energy_eV_per_atom": 4.9, "band_gap_eV": 1.32, "gap_is_direct": false, "least_direct_gap_eV": 1.33, "density_g_per_cm3": 2.13, "volume_Å3_per_atom": 14.39, "magnetic_order": "none", "dimensions_of_bonding": 3, "is_polar": false, "nearest_neighbours_Å": {"H–O": 0.97, "C–O": 1.22, "C–C": 1.4, "C–S": 1.68, "Ni–S": 2.19, "K–O": 2.64}, "neighbours": {"K": "6 O at 2.64 to 2.87 Å, 4 C at 3.31 to 3.53 Å and 1 S at 3.35 Å [1 more O at 3.62 Å]", "Ni": "4 S (2 at 2.19 and 2 at 2.22 Å) [NiS₄ square, angles 86 to 94°]", "H1 and H2": "1 O at 0.97 Å, facing 1 S at 2.41 to 2.48 Å (O–H···S 155 to 161°)", "C1": "2 C at 1.40 and 1.47 Å (93° apart) and 1 S at 1.68 Å", "C2": "2 C at 1.40 and 1.48 Å (92° apart), 1 S at 1.69 Å and 1 K at 3.45 Å", "C3 and C4": "1 O at 1.22 Å and 2 C at 1.47 to 1.52 Å", "O1": "2 H at 0.97 Å (103° apart) and 2 K at 2.80 and 2.85 Å (K–O–K 99°)", "O2 and O3": "1 C at 1.22 Å and 2 K at 2.64 to 2.87 Å", "S1": "1 C at 1.68 Å, 1 Ni at 2.19 Å (C–S–Ni 100°) and 1 K at 3.35 Å", "S2": "1 C at 1.69 Å and 1 Ni at 2.22 Å (C–S–Ni 100°)"}, "lowest_mixture_of_other_formulas": [{"formula": "C", "share_of_atoms": 0.32}, {"formula": "K2SO4", "space_group": "Pnma", "share_of_atoms": 0.28, "formation_energy_eV_per_atom": -2.098, "structure_is_from": "the Materials Project"}, {"formula": "H2O", "space_group": "R-3", "share_of_atoms": 0.24, "formation_energy_eV_per_atom": -1.067, "structure_is_from": "the Materials Project"}, {"formula": "NiS2", "space_group": "Pa-3", "share_of_atoms": 0.12, "formation_energy_eV_per_atom": -0.46, "structure_is_from": "the Materials Project"}, {"formula": "S", "share_of_atoms": 0.04}], "energy_above_that_mixture_meV_per_atom": 288}, "structure": {"cell": {"a": 8.065, "b": 15.178, "c": 5.879, "beta": 91.04}, "sites": [["K", "4e", 0.4477, 0.1474, 0.0088], ["Ni", "2a", 0, 0, 0], ["H", "4e", 0.1297, 0.2065, 0.74], ["H", "4e", 0.2286, 0.183, 0.5311], ["C", "4e", 0.221, 0.5145, 0.9122], ["C", "4e", 0.2187, 0.6009, 0.8291], ["C", "4e", 0.3357, 0.537, 0.0996], ["C", "4e", 0.337, 0.6308, 0.0075], ["O", "4e", 0.2362, 0.217, 0.6705], ["O", "4e", 0.4077, 0.0005, 0.7562], ["O", "4e", 0.414, 0.6972, 0.0593], ["S", "4e", 0.1197, 0.0695, 0.2851], ["S", "4e", 0.1101, 0.6294, 0.591]], "relaxed_in": "r²SCAN+rVV10", "before_relaxation": {"source": "a calculated one from the Open Quantum Materials Database", "space_group": "P2_1/c", "cell": {"a": 7.693, "b": 15.094, "c": 6.297, "beta": 93.88}, "sites": [["K", "4e", 0.4406, 0.1489, 0.0096], ["Ni", "2a", 0, 0, 0], ["H", "4e", 0.1127, 0.2115, 0.7316], ["H", "4e", 0.2125, 0.1789, 0.5417], ["C", "4e", 0.2202, 0.5123, 0.914], ["C", "4e", 0.2242, 0.5997, 0.8357], ["C", "4e", 0.3279, 0.5355, 0.1079], ["C", "4e", 0.3398, 0.629, 0.0195], ["O", "4e", 0.2237, 0.219, 0.665], ["O", "4e", 0.3849, 0.0014, 0.7731], ["O", "4e", 0.4188, 0.6964, 0.0804], ["S", "4e", 0.118, 0.0733, 0.2897], ["S", "4e", 0.1179, 0.6337, 0.6068]]}}, "notes_on_the_results": {"notes": ["DFT reaches this structure both by itself and after a learned potential has taken the relaxation's first steps. No distortion of lower symmetry was looked for, except any that an order of spins or orbitals brings, so the crystal may be unstable against one.", "The formation energy is relative to bcc K, ferromagnetic fcc Ni, H₂ molecules, graphite, O₂ molecules and orthorhombic S₈.", "No moments survive from a start with parallel spins.", "The band gap is indirect, from Γ to the zone-boundary point k = (0.5, 0, 0). The least direct gap lies at Γ. Here k is in the reciprocal axes of the conventional cell."]}, "run_times": {"relaxation_and_ground_state": ["The learned potential PET-OMat, first guess at the structure, which DFT may not use (50 atoms): 29 s on 4 vCPUs (AMD EPYC).", "r²SCAN+rVV10 single point, 3 runs (50 atoms): from 35 s (12 k-points, spin-polarised) to 68 s (18 k-points, spin-polarised) on 16 vCPUs (Intel Xeon), summing to 2.6 min.", "r²SCAN+rVV10 relaxation, 4 runs (50 atoms): from 9 s (8 k-points, 2 steps) to 38 s (12 k-points, 14 steps) on 16 vCPUs (AMD EPYC), summing to 85 s.", "r²SCAN+rVV10 single point with band energies, 2 runs (50 atoms, 12 k-points): 11 s (bands at 10 k-points) and 24 s (bands at 46 k-points) on 16 vCPUs (AMD EPYC).", "Together these used 76 vCPU-minutes."]}}